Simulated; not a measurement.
{"formula": "Sb4SiTe7", "space_group": "P-3m1", "property": "band gap", "method": {"name": "HSE06, without phonons or spin–orbit coupling, but for the values that name the coupling", "program": "dft"}, "notes": ["HSE06's band edges were sought on its k-mesh, at points where the ground state's bands lie at or near their edges, and where its own levels pointed to a narrower gap. So a place that symmetry doesn't fix is usually taken from those bands, and is only rough.", "The change that spin–orbit coupling makes to the gap is from HSE06 made self-consistent with it.", "The gap with the coupling is the one to compare with measurement.", "In our tests on 16 gaps under 4 eV, HSE06 with the coupling was 0.2 eV narrower than measured on average, and it can be 1 eV narrower in an ionic crystal.", "Coordinates of k are in the reciprocal axes of the conventional cell."], "caution": "Some of these results are doubtful; see the notes after them.", "structure": {"cell": {"a": 4.247, "c": 24.018}, "sites": [["Sb", "2d", "1/3", "2/3", 0.1505], ["Sb", "2d", "1/3", "2/3", 0.417], ["Si", "1a", 0, 0, 0], ["Te", "1b", 0, 0, 0.5], ["Te", "2c", 0, 0, 0.222], ["Te", "2d", "1/3", "2/3", 0.6544], ["Te", "2d", "1/3", "2/3", 0.9339]], "relaxed_in": "r²SCAN+rVV10", "starting_structure": "a calculated one from the Alexandria database"}, "values": {"band_gap_eV": 0.46, "gap_type": "indirect, but nearly direct", "valence_top_at": "A", "conduction_bottom_at": "near k = (0, 0.05, 0.02)", "least_direct_gap_eV": 0.47, "least_direct_gap_at": "A", "band_gap_with_spin_orbit_eV": 0.08, "gap_type_with_spin_orbit": "direct, or nearly so", "least_direct_gap_with_spin_orbit_eV": 0.08}, "ground_state": {"method": "r²SCAN+rVV10", "program": "dft", "energy_above_hull_meV_per_atom": 62, "band_gap_eV": 0.24, "band_gap_with_spin_orbit_eV": 0.0, "magnetic_order": "none"}, "notes_on_the_results": {"notes": ["At their nearest, the two edges' k-points lie 0.15 Å⁻¹ apart.", "In so narrow a gap the coupling may have inverted the bands, which this calculation doesn't check."], "on_the_method": {"known_error": "In our tests on 27 semiconductors to which it gave under 1 eV, HSE06 missed the measured gap by 0.2 eV on average."}}, "run_times": {"this_property": ["HSE06 single point with band energies, 8 runs (12 atoms): from 19 s (25 k-points, bands at 4 k-points) to 2.4 min (98 k-points, bands at 5 k-points) on 16 vCPUs (AMD EPYC), summing to 7.7 min.", "HSE06+SOC single point with band energies, 5 runs (12 atoms, 25 k-points): from 79 s (bands at 3 k-points) to 2.9 min (bands at 9 k-points) on 32 vCPUs, summing to 9.5 min.", "Together these used 7.1 vCPU-hours."]}}